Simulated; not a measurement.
{"formula": "LiBeP", "space_group": "P4/nmm", "property": "refractive index and optical absorption", "method": {"name": "r²SCAN by independent particles, moved to HSE06's gap, without excitons, local fields, phonons or spin–orbit coupling", "program": "dft", "known_error": "In our tests on 54 crystals with direct gaps over 1.2 eV, it missed the refractive index measured below the gap by 3% on average, while Abbe numbers were about a quarter too high, and absorption near the edge was often only half the measured."}, "notes": ["The onsets share the error of HSE06's gap. In our tests on 150 semiconductors to which it gave 1 to 4 eV, HSE06 missed the measured gap by 0.3 eV on average, and was up to about 1 eV too narrow in ionic ones.", "Coordinates of k are in the reciprocal axes of the conventional cell.", "The remaining notes are on the crystal's structure and ground state.", "The gap in r²SCAN is typically 20 to 30% too narrow, by our tests."], "structure": {"origin_choice": 2, "cell": {"a": 3.608, "c": 6.003}, "sites": [["Li", "2c", 0.25, 0.25, 0.3535], ["Be", "2a", 0.75, 0.25, 0], ["P", "2c", 0.25, 0.25, 0.783]], "relaxed_in": "r²SCAN", "starting_structure": "a measured one from the Crystallography Open Database"}, "values": {"refractive_index_at_long_wavelengths": 2.8, "electronic_permittivity": 7.84, "refractive_index_at_589_nm": 3.01, "refractive_index_at_589_nm_by_polarisation": {"across c": 3.06, "along c": 2.9}, "birefringence_at_long_wavelengths": 0.124, "birefringence_at_589_nm": 0.151, "abbe_number": null, "onset_of_direct_absorption_at_1_per_μm_eV": 3.04, "onset_above_band_gap_eV": 1.27, "onset_of_direct_absorption_at_10_per_μm_eV": 3.87, "direct_absorption_at_589_nm_per_μm": 0, "efficiency_of_an_ideal_solar_cell_0.5_μm_thick_by_direct_absorption_percent": 3.5}, "ground_state": {"method": "r²SCAN", "program": "dft", "energy_above_hull_meV_per_atom": 0, "magnetic_order": "none"}, "notes_on_the_results": {"notes": ["Every transition is moved up by 0.26 eV, which makes the least direct gap 2.23 eV, as in HSE06. The band gap in HSE06 is 1.76 eV, and without phonons nothing is absorbed between the two.", "The transition across r²SCAN's least direct gap, at a point near k = (0, 0, 0.27), is weak: its Kane energy 2|p|²/m is 0.01 eV, as a mean over polarisations (0.02 across c and 0.00 along c). That is summed over the 2 transitions within about 0.03 eV of the lowest. The first transition at that point whose mean Kane energy is 1 eV or more lies 1.07 eV higher.", "Direct absorption that is under 1 per μm, but can still matter in a thick piece, begins at the least direct gap of 2.23 eV.", "Some polarisation reaches 1 per μm at 2.97 eV, and at 3.16 eV all of them do, a spread of 0.19 eV. By axis, it is first reached at 3.16 eV across c and 2.97 eV along c.", "Up to 9 eV, the mean ε₂, smoothed, has a peak of 24 at 5.5 eV.", "The mean index rises by 0.1727 from 656 to 486 nm, for an Abbe number of 11.6, which doesn't count, since the crystal absorbs at or near those wavelengths.", "Sunlight (AM1.5G) offers 20.6 mA/cm² above the band gap of 1.76 eV, of which a film 500 nm thick on a mirror, with no reflection at its front, absorbs 2.7 by direct transitions. With only the radiative loss of a perfect absorber with that gap, a film's efficiency would be 3.5%. With so indirect a gap a real film also absorbs with a phonon's help, as silicon does, and could be far more efficient."]}, "run_times": {"this_property": ["HSE06 single point with band energies (6 atoms, 128 k-points, bands at 3 k-points): 13 s on 16 vCPUs (AMD EPYC).", "r²SCAN single point with independent-particle optics, 2 runs (6 atoms, 192 k-points): 4 s (1 k-point for the optics, 10 empty bands) and 10 s (18 empty bands) on 4 vCPUs (AMD EPYC).", "Together these used 4.4 vCPU-minutes."]}}